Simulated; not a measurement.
{"material": "amorphous Ta₆₇Ge₂₄Ba₉ oxide", "nominal_atomic_percent": {"Ba": 2.77, "Ge": 7.4, "O": 69.18, "Ta": 20.65}, "how_its_cells_were_made": "The learned potential PET-MAD-S 1.6 cooled 6 melts of about 97 atoms (starting temperature 4200 to 4500 K) at 92 to 98 K/ps, with its pressure corrected to DFT's, to 45% of their starting temperature, and then to 300 K in a few ps. VASP, in r²SCAN+rVV10 without spin, then relaxed each glass's atoms and volume at 0 K. Springs kept the hot anions from pairing. So fast a quench leaves more disorder than a real glass has, and the composition may really crystallise or unmix.", "cell": "Number 2 of 6. One cell's values scatter about the glass's.", "atoms_in_the_cell": {"Ba": 3, "Ge": 7, "O": 67, "Ta": 20}, "structure": {"method": "A learned potential's quench, last relaxed in r²SCAN+rVV10 by our DFT code.", "cubic_cell_side_angstrom": 11.186, "positions_angstrom": {"Ba": [[2.18, 9.15, 9.23], [7.74, 2.52, 8.34], [1.3, 4.43, 3.62]], "Ge": [[1.59, 4.97, 10.69], [4.76, 3.24, 5.06], [7.27, 4.87, 4.8], [7.12, 5.36, 10.15], [2.89, 7.2, 1.22], [4.37, 4.26, 9.16], [10.31, 9.49, 0.51]], "O": [[2.41, 7.02, 4.79], [1.16, 3.72, 0.66], [5.97, 4.07, 9.83], [7.65, 3.5, 3.52], [1.48, 6.51, 0.39], [9.65, 5.13, 7.75], [0.04, 10.18, 10.41], [7.35, 8.28, 7.25], [3.52, 0.16, 8.43], [10.25, 2.77, 2.91], [10.4, 2.51, 8.61], [5.17, 7.95, 8.78], [4.01, 7.64, 11.16], [2.26, 7.07, 7.82], [9.58, 10.02, 6.49], [6.39, 8.78, 1.16], [10.26, 0.8, 5.27], [7.96, 8.44, 2.96], [5.5, 11.02, 2.35], [1.01, 9.09, 6.77], [3.99, 2.56, 8.91], [4.94, 8.27, 3.52], [3.31, 4.91, 10.35], [0.65, 4.93, 9.26], [3.08, 11.03, 3.54], [9.5, 8.14, 8.5], [8.38, 5.78, 2.05], [6.27, 1.02, 9.68], [0.72, 9.93, 4.3], [5.99, 4.27, 1.31], [6.22, 3.81, 5.81], [0.25, 0.54, 2.2], [9.01, 4.62, 5.09], [2.42, 0.11, 1.15], [4.09, 2.16, 6.25], [6.72, 6.8, 11.09], [4.55, 10.2, 10.53], [10.56, 1.63, 0.17], [2.39, 2.33, 2.42], [7.36, 6.04, 8.57], [3.44, 6.08, 2.44], [9.09, 10.6, 1.12], [4.86, 2.27, 3.61], [3.73, 4.64, 4.75], [10.81, 3.16, 5.85], [7.19, 9.39, 9.78], [8.07, 2.11, 1.13], [0.93, 5.27, 6.36], [0.19, 9.04, 1.77], [2.64, 8.67, 2.1], [8.08, 1.91, 5.83], [6.04, 5.78, 3.87], [10.42, 7.19, 6.1], [1.73, 2.99, 7.67], [8.38, 4.46, 10.91], [4.37, 1.66, 0.57], [1.88, 0.69, 5.8], [8.59, 0.82, 3.56], [9.26, 0.05, 9.09], [7.38, 11.02, 7.19], [4.74, 5.32, 7.82], [0.77, 0.29, 7.96], [6.98, 10.2, 4.65], [4.8, 7.23, 5.91], [1.6, 1.39, 10.24], [9.37, 8.0, 0.29], [7.38, 6.21, 6.09]], "Ta": [[2.71, 1.46, 7.31], [9.4, 2.75, 4.65], [1.25, 1.75, 0.89], [5.56, 8.65, 10.54], [4.29, 6.49, 4.18], [10.93, 0.9, 9.47], [7.66, 3.95, 1.59], [1.57, 10.17, 2.59], [8.31, 9.69, 8.3], [5.85, 6.86, 7.38], [3.96, 1.1, 2.42], [8.99, 6.81, 7.19], [6.24, 9.48, 3.07], [4.55, 0.94, 10.02], [1.31, 7.18, 6.32], [0.1, 4.07, 7.59], [8.35, 0.02, 5.54], [0.36, 10.71, 5.98], [9.43, 1.11, 1.91], [7.97, 7.45, 1.37]]}}, "density": {"method": "The volume that VASP's r²SCAN+rVV10 gave after the learned potential's quench.", "known_error": "It was 4% from the measured density (root mean square) in 45 oxide glasses and dense films.", "g_per_cm3": 6.66}, "thermal_conductivity": {"method": "Calculated by the harmonic theory of Allen and Feldman, in r²SCAN+rVV10 without spin, by our plane-wave PAW DFT code. That relaxed the cell's atoms again at its volume, to 0.003 eV/Å, and found its force constants by perturbation theory, at 500 eV and Γ. They were interpolated to 4×4×4 wavevectors, with the long-ranged forces of the Born charges. A mode's diffusivity sums its couplings to the others by the heat flux, and we gave that sum's delta function a Gaussian's standard deviation of 1.1 meV, which is four spacings of the lower half of the modes. The modes have Bose–Einstein statistics, and the structure is frozen at every temperature. Anharmonicity, the long free paths of sound waves, any electrons' heat and a film's interfaces are left out.", "known_error": "It usually reads low, and it failed its check on films. For about 55 bulk oxide glasses at room temperature, it gave a median 0.8 of the measured value, and 0.65 to 1.1 for eight in ten. About a quarter of those were measured as diffusivities, which we multiplied by our own heat capacities. For 19 oxide and nitride films the median was 0.8 too, but that range was 0.5 to 1.6, and it predicted the changes between one laboratory's films no better than assuming none. In–Zn and In–Ga–Zn oxides read 0.45 to 0.75, and no oxide of Hf or Zr could be checked. Other temperatures are nearly unchecked, and the cold values can be much lower still, as Si₃N₄'s was at 100 K.", "at_300_k_w_per_m_k": 0.583, "along_x_y_and_z_at_300_k_w_per_m_k": [0.502, 0.646, 0.601], "by_temperature_w_per_m_k": {"100 K": 0.315, "150 K": 0.416, "200 K": 0.489, "250 K": 0.543, "300 K": 0.583, "400 K": 0.637, "500 K": 0.668, "600 K": 0.688}}, "dielectric_response": {"method": "Perturbation theory in r²SCAN+rVV10 by our DFT code, on a shifted 2×2×2 mesh, with the ions' part from the harmonic modes at Γ. One soft mode can dominate that part in a cell.", "known_error": "These weren't themselves checked against measurements. In 356 oxide cells both constants were a median 2% above those of a method in VASP, whose static constant erred by about 25% against measured oxides. That one was 1.6 to 1.8 times too high for five of nine films with much La or Zr, and only 0.4 to 0.6 of the four highest measured constants, those of Nb₂O₅, SrTa₂O₆, LaLuO₃ and a bismuth borate.", "electronic_dielectric_constant": 3.82, "static_dielectric_constant": 15.0, "mean_born_charges_e": {"Ba": 2.83, "Ge": 3.83, "O": -2.3, "Ta": 5.93}}, "run_times": ["r²SCAN+rVV10 relaxation, perturbation theory with a field and Allen–Feldman sums in our DFT code (97 atoms): 600 s on 16 vCPUs (AMD EPYC)."]}